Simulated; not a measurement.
{"formula": "KPaPuS4", "space_group": "Imma", "property": "orbital make-up of the electronic states", "method": {"name": "r²SCAN+rVV10, with Löwdin's projections of the states", "program": "our DFT code", "known_error": "In our tests on 61 crystals, our DFT code and VASP agreed within 0.05 eV on a centre and 1 point on a share nine times in ten, but another choice of orbitals often changes a share by 10 to 60% of itself, and typically moves a centre by 0.1 eV, or by 0.3 for an early metal's d and 0.7 for a metal's p."}, "notes": ["Our DFT code projects the states on free atoms' orbitals, made orthogonal by Löwdin's method, and our own script averages over energy, so counts and shares are approximate.", "A shell's centre is the mean energy of the middle 80% of its filled states, over all its element's atoms, and its marks are the means around their 10% and 90% points. Its count includes its share of the bonds, so a formally empty shell has one too.", "Energies are from the valence-band top, and states are counted down to −12 eV, or −17 for K 3p, Pa 6d, Pu 6d and S 3p. A shell may have gaps between its marks, so its centre is a mean and needn't be a level. Weight in a distant band can pull a mark far out, and the centre too.", "In reality the 5f states of Pa and Pu are much changed by spin–orbit coupling and by correlation, which are left out, so their figures are only a rough guide.", "The shares of the highest filled and the lowest empty state are means over any states that are degenerate with them. Those within 0.3 eV can differ, since a flatter band nearby can outweigh that state.", "The rest of the states lies in shells that aren't named, such as most elements' outer s, or in no orbital, as between the atoms. Most metals' empty p shells aren't projected on, so their neighbours' counts and shares take in part of that weight.", "The d shells of Pa and Pu are wide enough to take in part of the neighbours' states, so their weight in the filled states can be too high.", "The remaining notes are on the crystal's structure and ground state.", "Few compounds of Pa have been made, so a missing competing phase is likelier than usual.", "A partly filled 5f shell has several states in r²SCAN, and a calculation can end in one that is up to 0.1 eV per atom above the lowest, with another gap and another ranking of the magnetic orders.", "The ground state's moments on protactinium and plutonium are the spins alone, without the orbital moments that spin–orbit coupling brings. The real moments on protactinium and plutonium, and their order, may be quite different, or they may vanish.", "r²SCAN puts the filled 5f levels of protactinium and plutonium too high and the empty ones too low, so the real gap may be much wider than r²SCAN's.", "r²SCAN+rVV10 can choose the wrong magnetic order, or give one to a crystal that really has none."], "caution": "The crystal's structure or ground state is in some doubt; see the notes after the results.", "values": {"filled_shells": {"K 3p": {"electrons_per_atom": 6.0, "centre_eV": -14.52, "lower_mark_eV": -14.6, "upper_mark_eV": -13.9}, "Pa 6d": {"electrons_per_atom": 2.3, "centre_eV": null, "lower_mark_eV": null, "upper_mark_eV": -3.2}, "Pa 5f": {"electrons_per_atom": 1.8, "centre_eV": -1.32, "lower_mark_eV": -3.4, "upper_mark_eV": -0.1}, "Pu 6d": {"electrons_per_atom": 1.9, "centre_eV": null, "lower_mark_eV": null, "upper_mark_eV": -3.0}, "Pu 5f": {"electrons_per_atom": 5.3, "centre_eV": -1.28, "lower_mark_eV": -2.7, "upper_mark_eV": -0.5}, "S 3p": {"electrons_per_atom": 4.6, "centre_eV": -3.5, "lower_mark_eV": -4.7, "upper_mark_eV": -2.6}}, "shares_within_0.3_eV_of_the_valence_band_top_percent": {"Pa 5f": 95, "Pu 5f": 2, "Pu 6d": 1, "Pa 6d": 1, "S 3p": 1, "the rest": 1}, "shares_within_0.3_eV_of_the_conduction_band_bottom_percent": {"Pu 5f": 79, "Pa 5f": 10, "S 3p": 4, "Pa 6d": 3, "Pu 6d": 3, "the rest": 1}, "shares_of_the_highest_filled_state_percent": {"Pa 5f": 97, "Pu 5f": 1, "S 3p": 1}, "shares_of_the_lowest_empty_state_percent": {"Pu 5f": 92, "Pa 6d": 6, "S 3p": 1, "the rest": 1}, "other_spins_edge_below_the_valence_band_top_eV": 2.29, "other_spins_edge_above_the_conduction_band_bottom_eV": 0.91, "top_and_bottom_have_opposite_spins": false}, "structure": {"cell": {"a": 8.415, "b": 8.519, "c": 11.899}, "sites": [["K", "4e", 0, 0.25, 0.6239], ["Pa", "4c", 0.25, 0.25, 0.25], ["Pu", "4a", 0, 0, 0], ["S", "8h", 0, 0.0407, 0.2362], ["S", "8i", 0.2147, 0.25, 0.0224]], "relaxed_in": "r²SCAN+rVV10", "starting_structure": "a calculated one from the Alexandria database"}, "ground_state": {"method": "r²SCAN+rVV10", "program": "our DFT code", "energy_above_hull_meV_per_atom": 106, "magnetic_order": "ferromagnetic", "kind_of_order_is_decided_in_this_method": false}, "notes_on_the_results": {"notes": ["Part of Pa 6d lies far down, among the s bands, which pull its lower mark down to −13.2 eV, and can pull its centre too, which comes out at −5.47 eV, so neither is given as a value.", "Part of Pu 6d lies far down, among the s bands, which pull its lower mark down to −13.2 eV, and can pull its centre too, which comes out at −5.53 eV, so neither is given as a value.", "The highest energy at which K 3p holds most of the states is −14.48 eV, and the next band begins 0.50 eV above that.", "The remaining notes are on the crystal's structure and ground state.", "The magnetic order is undecided, since the lowest states are too close to rank with confidence."]}, "run_times": {"this_property": ["Our DFT code, r²SCAN+rVV10 single point with density of states (14 atoms, 5×5×5 k-mesh, 8×8×8 k-mesh for the density of states, spin-polarised): 1.8 min on 16 vCPUs (Intel Xeon)."]}}